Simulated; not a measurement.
{"formula": "Zn2P2O7", "space_group": "C2/m", "property": "infrared spectrum", "method": {"name": "r²SCAN, from the harmonic vibrations at Γ and the Born charges", "program": "dft", "known_error": "In our tests of r²SCAN on 200 measured infrared and Raman lines of 41 crystals, half of the frequencies were within 1.6% and nine in ten within 7%, soft ones worst, but no intensity was compared with a measurement."}, "notes": ["By symmetry, the optical modes are 8Ag + 7Bg, seen in Raman spectra alone; and 6Au + 9Bu, seen in infrared spectra alone.", "The lines are at their harmonic, transverse frequencies. Stability away from Γ wasn't calculated. Intensities are areas, averaged over directions and for a mole of the formula as it's written. A relative one has the largest as 100, and is null where symmetry forbids the line. Brackets give the direction of the field that is absorbed. Only the main shares of the kinetic energy are given. A line with no motion named may still stretch bonds.", "The remaining notes are on the crystal's structure and ground state.", "A real form can lie above another if it is made at high pressure or temperature. DFT can also misrank two forms, as r²SCAN puts rutile above anatase, and hcp Co above bcc.", "The gap in r²SCAN is typically 20 to 30% too narrow, by our tests."], "caution": "Some of these results are doubtful; see the notes after them.", "values": {"infrared_active_lines": 15, "strongest_line_cm-1": 1063, "its_intensity_km_per_mol": 2092, "total_intensity_km_per_mol": 8629, "highest_polar_longitudinal_frequency_cm-1": 1220, "lines": [{"frequency_cm-1": 78, "symmetry": "Au (∥ b)", "relative_intensity": 1, "raman_active": false, "kinetic_energy": "O 88%", "motion": "bends P₂O₇ groups"}, {"frequency_cm-1": 81, "symmetry": "Bg", "relative_intensity": null, "raman_active": true, "kinetic_energy": "Zn 99%"}, {"frequency_cm-1": 81, "symmetry": "Bu (⊥ b)", "relative_intensity": 15, "raman_active": false, "kinetic_energy": "Zn 53%, O 34%", "motion": "stretches Zn–O"}, {"frequency_cm-1": 140, "symmetry": "Bu (⊥ b)", "relative_intensity": 4, "raman_active": false, "kinetic_energy": "O 88%", "motion": "bends P₂O₇ groups"}, {"frequency_cm-1": 150, "symmetry": "Bg", "relative_intensity": null, "raman_active": true, "kinetic_energy": "Zn 82%"}, {"frequency_cm-1": 181, "symmetry": "Ag", "relative_intensity": null, "raman_active": true, "kinetic_energy": "Zn 78%"}, {"frequency_cm-1": 203, "symmetry": "Au (∥ b)", "relative_intensity": 7, "raman_active": false, "kinetic_energy": "O 82%, Zn 17%", "motion": "bends P₂O₇ groups"}, {"frequency_cm-1": 205, "symmetry": "Bg", "relative_intensity": null, "raman_active": true, "kinetic_energy": "O 90%", "motion": "turns P₂O₇ groups"}, {"frequency_cm-1": 257, "symmetry": "Bu (⊥ b)", "relative_intensity": 19, "raman_active": false, "kinetic_energy": "Zn 46%, O 43%", "motion": "stretches Zn–O"}, {"frequency_cm-1": 307, "symmetry": "Ag", "relative_intensity": null, "raman_active": true, "kinetic_energy": "O 68%, Zn 18%", "motion": "turns P₂O₇ groups"}, {"frequency_cm-1": 317, "symmetry": "Au (∥ b)", "relative_intensity": 10, "raman_active": false, "kinetic_energy": "O 59%, Zn 30%", "motion": "stretches Zn–O"}, {"frequency_cm-1": 357, "symmetry": "Bg", "relative_intensity": null, "raman_active": true, "kinetic_energy": "O 77%, P 19%", "motion": "bends P₂O₇ groups"}, {"frequency_cm-1": 381, "symmetry": "Bg", "relative_intensity": null, "raman_active": true, "kinetic_energy": "O 85%", "motion": "stretches Zn–O"}, {"frequency_cm-1": 387, "symmetry": "Ag", "relative_intensity": null, "raman_active": true, "kinetic_energy": "O 90%", "motion": "bends P₂O₇ groups"}, {"frequency_cm-1": 404, "symmetry": "Ag", "relative_intensity": null, "raman_active": true, "kinetic_energy": "O 85%", "motion": "bends P₂O₇ groups"}, {"frequency_cm-1": 414, "symmetry": "Bu (⊥ b)", "relative_intensity": 6, "raman_active": false, "kinetic_energy": "O 92%", "motion": "bends P₂O₇ groups"}, {"frequency_cm-1": 473, "symmetry": "Au (∥ b)", "relative_intensity": 2, "raman_active": false, "kinetic_energy": "O 95%", "motion": "bends P₂O₇ groups"}, {"frequency_cm-1": 509, "symmetry": "Bu (⊥ b)", "relative_intensity": 14, "raman_active": false, "kinetic_energy": "O 64%, P 33%", "motion": "bends P₂O₇ groups"}, {"frequency_cm-1": 519, "symmetry": "Bu (⊥ b)", "relative_intensity": 45, "raman_active": false, "kinetic_energy": "O 65%, P 35%", "motion": "bends P₂O₇ groups"}, {"frequency_cm-1": 529, "symmetry": "Ag", "relative_intensity": null, "raman_active": true, "kinetic_energy": "O 63%, P 36%", "motion": "bends P₂O₇ groups"}, {"frequency_cm-1": 559, "symmetry": "Bg", "relative_intensity": null, "raman_active": true, "kinetic_energy": "O 78%, P 21%", "motion": "bends P₂O₇ groups"}, {"frequency_cm-1": 574, "symmetry": "Au (∥ b)", "relative_intensity": 11, "raman_active": false, "kinetic_energy": "O 83%, P 17%", "motion": "bends P₂O₇ groups"}, {"frequency_cm-1": 718, "symmetry": "Ag", "relative_intensity": null, "raman_active": true, "kinetic_energy": "P 62%, O 38%", "motion": "stretches P–O symmetrically"}, {"frequency_cm-1": 930, "symmetry": "Bu (⊥ b)", "relative_intensity": 40, "raman_active": false, "kinetic_energy": "O 89%", "motion": "stretches P–O"}, {"frequency_cm-1": 1050, "symmetry": "Ag", "relative_intensity": null, "raman_active": true, "kinetic_energy": "O 82%, P 18%", "motion": "stretches P–O symmetrically"}, {"frequency_cm-1": 1063, "symmetry": "Bu (⊥ b)", "relative_intensity": 100, "raman_active": false, "kinetic_energy": "O 58%, P 42%", "motion": "stretches P–O antisymmetrically"}, {"frequency_cm-1": 1066, "symmetry": "Au (∥ b)", "relative_intensity": 92, "raman_active": false, "kinetic_energy": "O 58%, P 42%", "motion": "stretches P–O antisymmetrically"}, {"frequency_cm-1": 1088, "symmetry": "Ag", "relative_intensity": null, "raman_active": true, "kinetic_energy": "O 61%, P 39%", "motion": "stretches P–O antisymmetrically"}, {"frequency_cm-1": 1109, "symmetry": "Bg", "relative_intensity": null, "raman_active": true, "kinetic_energy": "O 58%, P 42%", "motion": "stretches P–O antisymmetrically"}, {"frequency_cm-1": 1120, "symmetry": "Bu (⊥ b)", "relative_intensity": 46, "raman_active": false, "kinetic_energy": "O 93%", "motion": "stretches P–O antisymmetrically"}]}, "structure": {"cell": {"a": 6.564, "b": 8.264, "c": 4.512, "beta": 104.86}, "sites": [["Zn", "4g", 0, 0.3094, 0], ["P", "4i", 0.2157, 0, 0.4071], ["O", "2c", 0, 0, 0.5], ["O", "4i", 0.382, 0, 0.7136], ["O", "8j", 0.2224, 0.153, 0.222]], "relaxed_in": "r²SCAN", "starting_structure": "a calculated one from the Materials Project"}, "ground_state": {"method": "r²SCAN", "program": "dft", "energy_above_hull_meV_per_atom": 10, "magnetic_order": "none"}, "notes_on_the_results": {"notes": ["The second strongest line, at 1066 cm⁻¹, is 92% as strong as the strongest, so a small error could make them change places.", "The Born charges, as means over directions and each element's atoms, are 2.45 for Zn, 3.94 for P and −1.83 for O.", "The remaining notes are on the crystal's structure and ground state.", "The crystal lies 10 meV per atom above another structure of this formula, one from the Materials Project in space group Pbcm."]}, "run_times": {"this_property": ["r²SCAN DFPT Γ-point phonons, permittivity and Born charges with their ground state (11 atoms, 80 k-points, 80-point k-mesh for the density and further k-points of its own for the field's response): 18 s on 16 vCPUs (AMD EPYC)."]}}